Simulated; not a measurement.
{"formula": "MnO", "space_group": "Fm-3m", "property": "relaxed structure and ground state", "method": {"name": "r²SCAN+rVV10", "program": "dft", "in_general": "The crystal is relaxed with density functional theory in a plane-wave PAW code, using r²SCAN+rVV10, with spin. That is r²SCAN, a meta-GGA functional, with the nonlocal rVV10 term for dispersion forces. DFT starts from a learned potential's guess (PET-MAD or PET-OMat) where that lies near the starting structure, and from the starting structure too where the guess goes far. A few collinear magnetic orders are tried wherever a moment survives, and the relaxation keeps the starting symmetry unless such an order lowers it. All this is at 0 K, for perfectly ordered crystals, without zero-point energy, spin–orbit coupling or a Hubbard U."}, "structure": {"cell": {"a": 4.399}, "sites": [["Mn", "4a", 0, 0, 0], ["O", "4b", 0.5, 0.5, 0.5]], "relaxed_in": "r²SCAN+rVV10", "starting_structure": "a measured one from the Crystallography Open Database", "before_relaxation": {"space_group": "Fm-3m", "cell": {"a": 4.446}, "sites": [["Mn", "4a", 0, 0, 0], ["O", "4b", 0.5, 0.5, 0.5]]}}, "values": {"volume_Å3_per_atom": 10.64, "density_g_per_cm3": 5.53, "formation_energy_eV_per_atom": -1.918, "cohesive_energy_eV_per_atom": 5.07, "band_gap_eV": 1.68, "least_direct_gap_eV": 2.33, "magnetic_order": "antiferromagnetic", "net_spin_moment_μB_per_formula_unit": 0.0, "largest_atomic_spin_moment_μB": 4.16}, "measured": ["Measured at an unlisted temperature: a = 4.446 Å (Zhang, Physics and Chemistry of Minerals, 1999; COD 9006658). The relaxed volume is 3.1% smaller."], "notes_on_the_results": {"notes": ["Relaxed MnO: space group Fm-3m, 2 atoms in the primitive cell, 10.64 Å³ per atom, 5.53 g/cm³", "Neighbours: Mn has 6 O at 2.20 Å [MnO₆ octahedron]. O has 6 Mn at 2.20 Å. The shortest Mn–Mn distance is 3.11 Å.", "Formation energy: −1.918 eV per atom, from antiferromagnetic δ-Mn (space group Im-3m, lower in r²SCAN+rVV10 than its usual form) and O₂ molecules.", "Cohesive energy: 5.07 eV per atom, from free atoms. The elements' own are Mn 3.46, O 2.85.", "Magnetism: antiferromagnetic, with no net moment. Spins are opposed in half of the Mn–Mn pairs at 3.11 Å and in all at 4.40 Å. The spins form alternating (111) layers, 2.5 Å apart. The pairs that O bridges at over 140° are Mn–O–Mn at 4.40 Å (180°), all opposed. The moments within atomic spheres, whose radii are about 0.4 of each atom's shortest bond and so grow with it, are Mn ±4.16 μB.", "This is the lowest state found from six collinear starts. On the structure relaxed from parallel spins, rougher runs with fewer k-points give the states these energies in meV per Mn, by the share of Mn–Mn pairs that are opposed: this order (half at 3.14 Å and all at 4.44 Å), −111; 2/3 at 3.14 Å and 1/3 at 4.44 Å, −86; 1/4 at 3.14 Å and half at 4.44 Å, −61; 2/3 at 3.14 Å and none at 4.44 Å, −59; parallel, 0. With each relaxed and with the full k-points, this state lies 123 meV per Mn below parallel spins. The list leaves out further states, from −56 up. In the list, the state at 0 is a metal.", "This order strains the crystal by up to 2.1%, which is averaged out in the structure above.", "Band gap (r²SCAN+rVV10): 1.68 eV, indirect. The least direct gap is 2.33 eV. That is in the zone of the magnetic cell, which is twice as large as the crystal's primitive cell and folds its bands."]}, "run_times": {"this_calculation": ["r²SCAN+rVV10 single point, 10 runs (spin-polarised): from 2 s (2 atoms, 7×7×7 k-mesh) to 22 s (8 atoms, 256 k-points, light settings) on 4 vCPUs (Intel Xeon), summing to 79 s.", "r²SCAN+rVV10 relaxation, 3 runs (spin-polarised): from 22 s (2 atoms, 21×21×21 k-mesh, 4 steps) to 49 s (2 atoms, 16×16×16 k-mesh, 4 steps) on 4 vCPUs (Intel Xeon), summing to 1.9 min.", "r²SCAN+rVV10 single point with band energies, 2 runs (4 atoms, 864 k-points, spin-polarised): 6 s (bands at 37 k-points) and 7 s (bands at 150 k-points) on 4 vCPUs (Intel Xeon).", "Together these used 14 vCPU-minutes."]}}